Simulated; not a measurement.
{"material": "amorphous SiO₂/largely crystalline HfO₂ with an oxide layer of 50% Sc and 50% Te", "family": "dipole layers between amorphous silica and largely crystalline hafnia", "design": {"dopant": "Sc", "codopant": "Te", "share": 50}, "added_cations_1e14_per_cm2": {"Sc": 3.63, "Te": 3.63}, "method": "Learned potentials made this structure. NEP89 quenched the two films, and PET-MAD relaxed them, and then, with every mass set to 25 u, melted the middle of the stack at 5000 K, held it at 3200 K for 4.5 ps, cooled it to 1400 K in 9 ps and then to 100 K, and relaxed it. r²SCAN at 500 eV (PAW, Γ point, dipole correction) then relaxed it for up to 12 steps, towards 0.12 eV/Å. Atoms tagged 0 stayed where the potentials put them, and those tagged 2 moved as one body. The undoped stacks' and crystalline oxides' values were calculated beforehand in the DFT code, with the same PAW files. A threshold shift is the vacuum step of a blank, which is the same stack with a layer of HfO₂, less this stack's.", "check_against_measurements": "This method missed its check: for six elements, differences between mean shifts were 0.32 V off, where 0.25 was allowed and predicting no change gives 0.44. That supports a large change's direction, and not its size. The other quantities are unchecked. Measured with Sc alone, in other stacks: −0.05 V for a whole film of its oxide, with fixed charge taken out (Adachi et al., ECS Transactions 11(4), 157, 2007). No measured shift was compared for Te.", "limits": "There is no silicon channel, gate metal or fixed charge, and the layer was put at the interface by hand. The potentials have no explicit long-range electrostatics. PET-MAD's energies favour large dipoles more than r²SCAN's do, so it probably exaggerates differences between layers. The slab's free faces can set its gap. The melt's height is fixed by an assumed volume for each oxide, which the added thickness mostly repeats.", "note": "This is one small glass. Its step scatters from glass to glass by 0.6 to 1.2 V, depending on the layer, so only the mean of many is a prediction. A state's shares are as the DFT code divides it among the atoms, and another division would give other shares.", "zero_of_the_shifts": "The blank only adds HfO₂ to HfO₂, which should shift nothing, yet its vacuum step lies 0.26 ± 0.05 V from that of the stack with no layer, for an unknown cause. So the zero of these shifts is unsure by about that much, and those from the blank were mostly more negative than the measured ones.", "threshold_shift_of_all_cells_V": {"mean": -0.511, "standard_error": 0.065, "cells": 126, "mean_from_the_stack_with_no_layer": -0.248}, "r2SCAN": {"vacuum_step_hafnia_less_silica_eV": -1.328, "slab_gap_eV": 3.059, "highest_filled_state_shares": {"O": 0.75, "Si": 0.02, "Hf": 0.0, "Te": 0.21, "Sc": 0.02}, "lowest_empty_state_shares": {"O": 0.42, "Si": 0.01, "Hf": 0.02, "Te": 0.48, "Sc": 0.06}, "threshold_shift_V": -0.501, "largest_force_left_eV_per_angstrom": 0.094, "dopants": {"Sc": {"effective_coordination_number": 4.84, "oxygen_bond_angstrom": 2.096, "share_of_its_oxygens_on_Si": 0.24, "share_of_its_oxygens_on_Hf": 0.76}, "Te": {"effective_coordination_number": 3.21, "oxygen_bond_angstrom": 1.907, "share_of_its_oxygens_on_Si": 0.38, "share_of_its_oxygens_on_Hf": 0.31}}, "Si_O_Si_bridges": 38, "oxygens_on_one_Si": 20, "O_O_bonds": 0}, "structure_from_the_learned_potentials": {"cell_angstrom": [10.5, 10.5, 29.0], "elements": "O O Si O O Si O O O O Si Si O Si O O Si Si Si O Si O O O Si Si O O O O Si Si O O O O Si O O O O O Si O Si Si O Si O O O O Si O O O O O O O O Si O Si Si Si O O Si O O O O O Hf O O O O O O Hf Hf Hf Hf O Hf Hf O O O O O O O Hf O Hf O O O O O O Hf O Hf Hf O O Hf O Hf O O O O O Hf Hf Hf O O Hf O O O Hf O O O Hf Hf O O Hf O O O O Hf Hf O O Te Te Sc Sc O O O Te Te O O Sc O O O O O Sc O O O O", "tags": "1001110011011110011100101001010001101000000101000011000101100111111101012112212121111221111122222121122112221122212211111111222211122122121122221111111111111111111111", "positions_angstrom": [[10.345, 5.877, 10.582], [4.109, 6.675, 7.215], [1.584, 4.051, 7.738], [6.886, 0.072, 12.341], [6.552, 4.096, 10.794], [1.45, 5.802, 10.354], [2.352, 7.379, 5.462], [8.678, 5.124, 7.355], [5.128, 10.291, 10.015], [8.716, 3.354, 9.452], [1.629, 8.667, 6.182], [10.413, 3.786, 16.941], [9.942, 10.089, 14.119], [1.593, 8.722, 9.356], [9.168, 8.001, 11.631], [1.655, 8.47, 7.809], [7.398, 9.168, 8.271], [6.482, 1.371, 15.687], [9.02, 6.386, 11.393], [2.339, 5.524, 11.71], [3.836, 0.393, 6.04], [2.869, 3.189, 7.27], [4.374, 5.756, 13.524], [0.127, 3.354, 7.574], [9.902, 7.968, 16.769], [7.943, 5.652, 5.991], [7.91, 9.407, 5.171], [0.077, 9.098, 9.711], [6.96, 10.434, 7.351], [1.154, 4.463, 17.804], [5.672, 6.67, 7.635], [6.789, 10.482, 5.73], [5.194, 10.15, 5.49], [2.611, 9.92, 9.693], [1.745, 8.324, 14.694], [5.534, 3.272, 6.396], [9.28, 9.306, 10.632], [0.074, 8.82, 5.694], [6.182, 8.06, 8.331], [6.534, 6.389, 6.304], [7.602, 4.289, 5.119], [2.514, 9.981, 5.788], [3.943, 3.288, 6.041], [3.515, 1.903, 9.881], [9.007, 8.393, 5.897], [5.889, 0.647, 11.191], [3.984, 0.674, 7.646], [2.973, 6.073, 6.209], [8.116, 2.613, 7.022], [3.692, 1.853, 5.286], [9.569, 0.121, 11.489], [5.209, 5.847, 16.154], [9.042, 3.619, 7.87], [3.614, 4.779, 5.387], [7.008, 1.477, 5.086], [7.647, 6.344, 10.489], [8.846, 6.849, 5.344], [1.978, 7.301, 10.018], [1.728, 4.58, 9.312], [8.65, 8.45, 7.495], [5.913, 5.393, 8.603], [3.812, 0.46, 9.258], [8.269, 2.744, 12.117], [7.652, 2.947, 10.624], [3.924, 5.305, 11.999], [6.262, 5.537, 10.2], [8.991, 5.486, 12.736], [4.927, 6.09, 10.974], [7.038, 2.917, 5.856], [7.935, 9.487, 9.746], [1.665, 5.462, 6.96], [6.789, 1.644, 10.268], [0.449, 6.023, 23.908], [9.228, 2.533, 20.315], [5.258, 6.089, 18.416], [8.089, 7.764, 21.899], [5.369, 0.769, 22.094], [9.22, 9.502, 20.328], [8.134, 2.512, 23.853], [4.496, 0.761, 18.31], [0.444, 2.523, 23.913], [0.568, 0.658, 17.764], [8.696, 0.875, 13.107], [0.016, 5.968, 18.63], [2.797, 7.885, 19.778], [0.442, 9.526, 23.914], [6.842, 4.264, 23.481], [7.913, 7.92, 19.775], [1.494, 6.247, 19.842], [1.884, 9.573, 18.819], [2.77, 2.598, 13.861], [0.795, 7.116, 17.079], [8.089, 4.261, 21.895], [8.134, 9.509, 23.859], [5.369, 4.269, 22.091], [1.591, 7.774, 23.485], [0.119, 0.771, 22.097], [5.256, 2.77, 18.442], [2.839, 7.78, 21.898], [6.971, 4.909, 14.525], [1.55, 1.771, 19.127], [8.089, 0.76, 21.901], [5.369, 7.772, 22.093], [6.806, 9.608, 19.348], [8.814, 3.9, 13.941], [0.117, 7.773, 22.098], [4.254, 2.519, 22.38], [6.84, 7.764, 23.484], [5.825, 2.627, 16.478], [6.785, 2.27, 19.646], [1.589, 0.774, 23.488], [8.139, 6.008, 23.854], [9.505, 2.518, 22.382], [6.48, 7.656, 17.439], [5.693, 2.517, 23.908], [2.885, 9.525, 23.858], [4.634, 1.17, 12.172], [3.928, 7.836, 18.125], [8.039, 4.069, 19.765], [5.492, 9.47, 17.766], [3.063, 0.719, 19.767], [1.976, 0.358, 16.238], [4.255, 9.181, 15.978], [8.171, 0.726, 19.772], [2.84, 4.272, 21.895], [2.89, 6.024, 23.849], [2.887, 2.527, 23.856], [9.507, 6.018, 22.382], [3.957, 2.589, 20.181], [9.168, 0.879, 18.157], [6.54, 6.538, 19.872], [9.503, 9.52, 22.385], [6.838, 0.764, 23.485], [6.714, 0.127, 16.697], [5.696, 6.017, 23.905], [4.257, 6.02, 22.376], [3.973, 6.07, 20.139], [0.119, 4.268, 22.097], [8.933, 7.459, 15.616], [5.324, 0.812, 14.658], [1.594, 4.271, 23.483], [4.252, 9.521, 22.383], [5.692, 9.517, 23.911], [2.84, 0.778, 21.901], [5.117, 4.493, 14.849], [4.856, 9.546, 14.195], [2.683, 4.375, 19.675], [1.328, 1.58, 14.697], [10.486, 9.438, 16.763], [4.188, 3.718, 11.872], [10.106, 2.323, 13.729], [3.018, 2.191, 11.909], [0.863, 9.14, 13.262], [3.984, 4.352, 18.196], [7.701, 1.926, 14.749], [2.189, 8.9, 16.561], [4.016, 9.442, 20.328], [9.172, 5.902, 20.211], [9.165, 7.548, 18.208], [9.267, 4.26, 18.08], [1.942, 0.181, 13.239], [7.03, 7.044, 15.58], [0.335, 2.294, 16.531], [9.846, 4.441, 15.563], [6.514, 4.439, 18.456], [6.406, 8.532, 14.452]]}, "structure_after_r2SCAN": {"cell_angstrom": [10.5, 10.5, 29.0], "elements": "O O Si O O Si O O O O Si Si O Si O O Si Si Si O Si O O O Si Si O O O O Si Si O O O O Si O O O O O Si O Si Si O Si O O O O Si O O O O O O O O Si O Si Si Si O O Si O O O O O Hf O O O O O O Hf Hf Hf Hf O Hf Hf O O O O O O O Hf O Hf O O O O O O Hf O Hf Hf O O Hf O Hf O O O O O Hf Hf Hf O O Hf O O O Hf O O O Hf Hf O O Hf O O O O Hf Hf O O Te Te Sc Sc O O O Te Te O O Sc O O O O O Sc O O O O", "tags": "1001110011011110011100101001010001101000000101000011000101100111111101012112212121111221111122222121122112221122212211111111222211122122121122221111111111111111111111", "positions_angstrom": [[10.368, 5.923, 10.574], [4.109, 6.675, 7.215], [1.584, 4.051, 7.738], [6.898, 0.081, 12.303], [6.586, 4.133, 10.821], [1.467, 5.809, 10.343], [2.352, 7.379, 5.462], [8.678, 5.124, 7.355], [5.14, 10.288, 10.0], [8.72, 3.366, 9.45], [1.629, 8.667, 6.182], [10.343, 3.816, 16.894], [9.959, 10.088, 14.075], [1.612, 8.708, 9.356], [9.146, 8.02, 11.638], [1.655, 8.47, 7.809], [7.398, 9.168, 8.271], [6.454, 1.346, 15.642], [9.023, 6.409, 11.364], [2.349, 5.529, 11.702], [3.836, 0.393, 6.04], [2.869, 3.189, 7.27], [4.37, 5.734, 13.503], [0.127, 3.354, 7.574], [9.809, 7.997, 16.705], [7.943, 5.652, 5.991], [7.91, 9.407, 5.171], [0.098, 9.057, 9.736], [6.96, 10.434, 7.351], [1.081, 4.5, 17.75], [5.672, 6.67, 7.635], [6.789, 10.482, 5.73], [5.194, 10.15, 5.49], [2.621, 9.909, 9.698], [1.705, 8.328, 14.635], [5.534, 3.272, 6.396], [9.289, 9.31, 10.626], [0.074, 8.82, 5.694], [6.182, 8.06, 8.331], [6.534, 6.389, 6.304], [7.602, 4.289, 5.119], [2.514, 9.981, 5.788], [3.943, 3.288, 6.041], [3.514, 1.891, 9.872], [9.007, 8.393, 5.897], [5.892, 0.658, 11.169], [3.984, 0.674, 7.646], [2.973, 6.073, 6.209], [8.116, 2.613, 7.022], [3.692, 1.853, 5.286], [9.585, 0.135, 11.465], [5.171, 5.837, 16.102], [9.042, 3.619, 7.87], [3.614, 4.779, 5.387], [7.008, 1.477, 5.086], [7.669, 6.37, 10.439], [8.846, 6.849, 5.344], [2.033, 7.287, 9.992], [1.733, 4.576, 9.313], [8.65, 8.45, 7.495], [5.913, 5.393, 8.603], [3.815, 0.449, 9.254], [8.281, 2.731, 12.093], [7.649, 2.958, 10.612], [3.936, 5.31, 11.97], [6.281, 5.558, 10.192], [8.965, 5.492, 12.692], [4.951, 6.113, 10.973], [7.038, 2.917, 5.856], [7.953, 9.506, 9.733], [1.665, 5.462, 6.96], [6.765, 1.676, 10.243], [0.352, 6.074, 23.845], [9.129, 2.581, 20.254], [5.19, 6.121, 18.358], [7.992, 7.815, 21.836], [5.272, 0.82, 22.031], [9.141, 9.551, 20.255], [8.037, 2.564, 23.79], [4.41, 0.794, 18.244], [0.347, 2.574, 23.85], [0.465, 0.679, 17.702], [8.7, 0.877, 13.086], [-0.056, 6.007, 18.569], [2.711, 7.931, 19.715], [0.345, 9.577, 23.851], [6.745, 4.315, 23.418], [7.835, 7.964, 19.715], [1.42, 6.293, 19.775], [1.796, 9.587, 18.748], [2.794, 2.627, 13.826], [0.705, 7.153, 17.017], [7.992, 4.313, 21.832], [8.037, 9.56, 23.796], [5.272, 4.32, 22.028], [1.494, 7.825, 23.422], [0.022, 0.822, 22.034], [5.18, 2.798, 18.375], [2.742, 7.831, 21.835], [6.918, 4.86, 14.478], [1.433, 1.77, 19.085], [7.992, 0.812, 21.838], [5.272, 7.823, 22.03], [6.719, 9.64, 19.299], [8.785, 3.908, 13.895], [0.02, 7.825, 22.035], [4.156, 2.57, 22.317], [6.743, 7.815, 23.421], [5.804, 2.604, 16.44], [6.695, 2.311, 19.585], [1.492, 0.825, 23.425], [8.042, 6.059, 23.791], [9.408, 2.569, 22.319], [6.391, 7.685, 17.378], [5.596, 2.568, 23.845], [2.788, 9.576, 23.795], [4.636, 1.187, 12.14], [3.843, 7.858, 18.06], [7.952, 4.123, 19.699], [5.401, 9.497, 17.724], [2.974, 0.761, 19.701], [1.9, 0.372, 16.203], [4.172, 9.222, 15.918], [8.081, 0.775, 19.705], [2.743, 4.323, 21.832], [2.793, 6.075, 23.786], [2.79, 2.578, 23.794], [9.41, 6.069, 22.319], [3.866, 2.63, 20.111], [9.061, 0.941, 18.082], [6.482, 6.556, 19.808], [9.406, 9.572, 22.322], [6.741, 0.815, 23.422], [6.658, 0.093, 16.643], [5.599, 6.068, 23.842], [4.16, 6.072, 22.313], [3.9, 6.118, 20.082], [0.022, 4.32, 22.034], [8.845, 7.477, 15.553], [5.294, 0.81, 14.606], [1.497, 4.322, 23.42], [4.155, 9.572, 22.32], [5.595, 9.568, 23.848], [2.743, 0.829, 21.838], [5.079, 4.478, 14.821], [4.765, 9.572, 14.144], [2.626, 4.438, 19.629], [1.327, 1.629, 14.667], [10.382, 9.468, 16.701], [4.198, 3.727, 11.796], [10.098, 2.335, 13.71], [3.034, 2.214, 11.876], [0.877, 9.177, 13.206], [3.91, 4.388, 18.135], [7.681, 1.889, 14.715], [2.109, 8.91, 16.512], [3.93, 9.483, 20.259], [9.104, 5.945, 20.149], [9.078, 7.578, 18.144], [9.191, 4.286, 18.025], [1.965, 0.195, 13.234], [6.943, 7.063, 15.524], [0.278, 2.328, 16.483], [9.785, 4.48, 15.52], [6.432, 4.47, 18.387], [6.272, 8.509, 14.38]]}, "run_times": ["melt and quench of 2 cells with the learned potential PET-MAD, 64 runs (166 atoms): 2,055 to 4,814 s each on 4 vCPUs (AMD EPYC, Intel Xeon).", "r²SCAN relaxation, 128 runs (166 atoms): 116 to 928 s each on 16 vCPUs (AMD EPYC, Intel Xeon).", "HSE06 single point, 4 runs (166 atoms): 445 to 542 s each on 16 vCPUs (AMD EPYC)."]}